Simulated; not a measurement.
{"formula": "MgInGa2", "space_group": "Pmmn", "property": "Bader charges", "method": {"name": "r²SCAN, with Bader's analysis of the density", "program": "our DFT code", "known_error": "In our tests on over 100 crystals, our DFT code's and VASP's mean charges of an element differed by 0.01 e in the median, and by about 0.3 e at most, in perchlorates, where our DFT code's match a calculation with all the electrons."}, "notes": ["Sites are numbered by element in the order of the structure's list, and are given only where an element's atoms differ by 0.05 e or more.", "A Bader charge is not an oxidation state: in a salt it's usually smaller, and in an alloy it also counts how the atoms share the space.", "Our own script averages the atoms' charges, and gives any maximum of the density on a bond between two like atoms of a non-metal or metalloid to those atoms.", "Electrons between the atoms, as in an electride, count as an atom's unless the density has a maximum there."], "structure": {"origin_choice": 2, "cell": {"a": 3.135, "b": 4.055, "c": 12.848}, "sites": [["Mg", "2a", 0.25, 0.25, 0.1718], ["In", "2a", 0.25, 0.25, 0.4181], ["Ga", "2a", 0.25, 0.25, 0.7181], ["Ga", "2a", 0.25, 0.25, 0.9462]], "relaxed_in": "r²SCAN", "starting_structure": "a calculated one from the Alexandria database"}, "values": {"mean_charges_e": {"Mg": 1.51, "In": 0.04, "Ga": -0.77}, "charges_of_unlike_sites_e": {"Ga1": -0.82, "Ga2": -0.72}, "mean_basin_volumes_Å3": {"Mg": 6.8, "In": 24.9, "Ga": 25.0}}, "ground_state": {"method": "r²SCAN", "program": "our DFT code", "energy_above_hull_meV_per_atom": 109, "magnetic_order": "none"}, "run_times": {"this_property": ["Our DFT code, r²SCAN single point with Bader charges (8 atoms, 528 k-points): 41 s on 4 vCPUs (Intel Xeon)."]}}